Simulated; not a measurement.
{"formula": "Ni5Cu2Zn4", "space_group": "P-1", "property": "relaxed structure and formation energy", "method": {"name": "r²SCAN", "program": "dft", "known_error": "On magnetic metals in our tests, it missed measured formation enthalpies by 0.08 eV per atom and volumes by 2% on average. Its competing phases and elements may have used any of our builds. Put on one zero, their energies agreed within 0.13 meV per atom in nine of ten, but about one magnetic run in fifty ended in another state."}, "notes": ["A learned potential took the relaxation's first steps, and DFT finished it. No distortion of lower symmetry was looked for, except any that an order of spins or orbitals brings, so the crystal may be unstable against one.", "The hull is built from a list of measured and predicted phases of these elements, in the same method. Most of those were relaxed by a learned potential and then loosely by DFT, which in a few left the potential's cell as it was.", "In our tests the cohesive energies of 22 transition metals missed by 0.4 eV per atom on average, and a compound carries its elements' errors in proportion.", "The states at the Fermi level are averaged over about 0.1 eV.", "A label such as Ni1 counts that element's sites, in the structure's order.", "The formation energy is relative to ferromagnetic fcc Ni, fcc Cu and hcp Zn.", "Our list of phases has no other structure of this formula, so none was compared."], "caution": "Some of these results are doubtful; see the notes after them.", "structure": {"cell": {"a": 4.353, "b": 4.403, "c": 6.735, "alpha": 89.91, "beta": 84.3, "gamma": 80.02}, "sites": [["Ni", "1a", 0, 0, 0], ["Ni", "2i", 0.2672, 0.4514, 0.9102], ["Ni", "2i", 0.3528, 0.2707, 0.545], ["Cu", "2i", 0.4587, 0.0887, 0.1773], ["Zn", "2i", 0.1067, 0.8107, 0.6408], ["Zn", "2i", 0.1963, 0.6334, 0.2642]], "relaxed_in": "r²SCAN", "before_relaxation": {"source": "a calculated one from the Alexandria database", "space_group": "P-1", "cell": {"a": 4.418, "b": 4.468, "c": 6.831, "alpha": 89.89, "beta": 84.41, "gamma": 79.95}, "sites": [["Ni", "1a", 0, 0, 0], ["Ni", "2i", 0.2672, 0.4514, 0.9102], ["Ni", "2i", 0.3531, 0.2701, 0.5447], ["Cu", "2i", 0.4597, 0.088, 0.1771], ["Zn", "2i", 0.1069, 0.8101, 0.6404], ["Zn", "2i", 0.1966, 0.6329, 0.2639]]}}, "values": {"formation_energy_eV_per_atom": -0.108, "energy_above_hull_meV_per_atom": 76, "cohesive_energy_eV_per_atom": 3.47, "band_gap_eV": 0.0, "states_at_fermi_level_per_eV_per_atom": 0.57, "unenhanced_sommerfeld_coefficient_mJ_per_K2_per_mol_of_atoms": 1.35, "density_g_per_cm3": 8.95, "volume_Å3_per_atom": 11.5, "magnetic_order": "antiferromagnetic", "kind_of_order_is_decided_in_this_method": false, "net_moment_μB_per_formula_unit": 0.0, "dimensions_of_bonding": 3, "is_polar": false, "nearest_neighbours_Å": {"Cu–Zn": 2.46, "Ni–Zn": 2.48, "Ni–Cu": 2.5}, "neighbours": {"Ni1": "4 Cu (2 at 2.50 and 2 at 2.51 Å), 4 Zn (2 at 2.51 and 2 at 2.53 Å) and 4 Ni (2 at 2.52 and 2 at 2.54 Å) [cuboctahedron]", "Ni2": "4 Zn (2 at 2.48, 1 at 2.49 and 1 at 2.51 Å), 5 Ni at 2.48 to 2.56 Å and 3 Cu (2 at 2.51 and 1 at 2.56 Å) [cuboctahedron]", "Ni3": "7 Zn at 2.49 to 2.57 Å, 3 Ni (1 at 2.55, 1 at 2.56 and 1 at 2.61 Å) and 2 Cu at 2.55 and 2.58 Å [cuboctahedron]", "Cu": "4 Zn (1 at 2.46, 2 at 2.51 and 1 at 2.60 Å), 1 Cu at 2.49 Å and 7 Ni at 2.50 to 2.58 Å [cuboctahedron]", "Zn1": "2 Cu at 2.46 and 2.60 Å, 6 Ni at 2.48 to 2.54 Å and 4 Zn at 2.59 to 2.65 Å [cuboctahedron]", "Zn2": "7 Ni at 2.48 to 2.57 Å, 2 Cu at 2.51 Å and 3 Zn (1 at 2.59, 1 at 2.62 and 1 at 2.63 Å) [cuboctahedron]"}, "lowest_mixture_of_other_formulas": [{"formula": "NiZn", "space_group": "P4/mmm", "share_of_atoms": 0.727, "formation_energy_eV_per_atom": -0.254, "structure_is_from": "the Materials Project"}, {"formula": "Cu", "share_of_atoms": 0.182}, {"formula": "Ni", "share_of_atoms": 0.091}], "energy_above_that_mixture_meV_per_atom": 76}, "notes_on_the_results": {"notes": ["The magnetic order is undecided, since the lowest states are too close to rank with confidence. Only some starts reach its moments, and DFT often gives such a metal moments that the real one lacks, so this one's may not be real."]}, "run_times": {"relaxation_and_ground_state": ["The learned potential PET-OMat, first guess at the structure, which DFT may not use (11 atoms): 11 s on 4 vCPUs (AMD EPYC).", "r²SCAN single point (11 atoms, 80 k-points, spin-polarised): 39 s on 4 vCPUs (AMD EPYC).", "r²SCAN single point, 18 runs: from 6 s (11 atoms, 288 k-points, light settings) to 62 s (22 atoms, 360 k-points, spin-polarised) on 16 vCPUs, summing to 7.1 min.", "r²SCAN relaxation (11 atoms, 324 k-points, 6 steps): 29 s on 16 vCPUs (AMD EPYC).", "r²SCAN single point with band energies, 2 runs (22 atoms, 360 k-points, bands at 241 k-points, spin-polarised): 1.9 min each on 16 vCPUs (AMD EPYC).", "Together these used 3.1 vCPU-hours."]}}